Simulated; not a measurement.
{"formula": "EuSe2", "space_group": "I4/mcm", "property": "relaxed structure and ground state", "method": {"name": "AM05", "program": "VASP 6.6.1", "in_general": "The crystal is relaxed with density functional theory in VASP, a plane-wave PAW code, using AM05, a GGA functional, with spin. DFT starts from a learned potential's guess (PET-MAD or PET-OMat) where that lies near the starting structure, and from the starting structure too where the guess goes far. A few collinear magnetic orders are tried wherever a moment survives, and the relaxation keeps the starting symmetry unless such an order lowers it. All this is at 0 K, for perfectly ordered crystals, without zero-point energy, spin–orbit coupling, a Hubbard U or long-range dispersion forces. VASP gives the energies, forces and stresses, and our own optimiser moves the atoms and the cell, with the stress corrected for the finite cutoff.", "caveats": ["The ground state's runs didn't search the filling of the open d or f shell, so a state of lower energy, perhaps with a gap, may have been missed."]}, "notes": ["Eu's 4f electrons are in the valence. Functionals often place such levels poorly, and we haven't tested AM05 on them."], "structure": {"cell": {"a": 6.255, "c": 7.534}, "sites": [["Eu", "4a", 0, 0, 0.25], ["Se", "8h", 0.1408, 0.6408, 0]], "relaxed_in": "AM05", "starting_structure": "a calculated one from the Alexandria database", "before_relaxation": {"space_group": "I4/mcm", "cell": {"a": 6.371, "c": 7.768}, "sites": [["Eu", "4a", 0, 0, 0.25], ["Se", "8h", 0.1379, 0.6379, 0]]}}, "values": {"volume_Å3_per_atom": 24.56, "density_g_per_cm3": 6.98, "formation_energy_eV_per_atom": -1.376, "band_gap_eV": 0.0, "magnetic_order": "antiferromagnetic", "net_spin_moment_μB_per_formula_unit": 0.0, "largest_atomic_spin_moment_μB": 6.67}, "notes_on_the_results": {"notes": ["Relaxed EuSe₂: space group I4/mcm, 6 atoms in the primitive cell, 24.56 Å³ per atom, 6.98 g/cm³", "Neighbours: Eu has 8 Se at 3.06 Å and 2 Eu at 3.77 Å [EuSe₈ square antiprism]. Se has 1 Se at 2.49 Å and 4 Eu at 3.06 Å.", "Formation energy: −1.376 eV per atom, from hcp Eu (space group P6_3/mmc, ferromagnetic in AM05; AM05 puts this form 16 meV per atom lower than bcc Eu) and trigonal Se (space group P3_121).", "Magnetism: undecided, since the lowest states are too close to rank with confidence. One has a net moment of 6.9 μB per formula unit, and the results here are for another, which is antiferromagnetic, with no net moment. Spins are parallel out to 3.77 Å, and opposed in half of the Eu–Eu pairs at 4.42 Å and in half at 5.81 Å. The spins form alternating (110) layers, 4.4 Å apart. The pairs that Se bridges at over 140° are Eu–Se–Eu at 5.81 Å (143°), half opposed. The moments within atomic spheres, whose radii are about 0.4 of each atom's shortest bond and so grow with it, are Eu ±6.67; Se ±0.05 and 0.00 μB.", "This is the lowest state found from seven collinear starts. On the structure relaxed from parallel spins, rougher runs with fewer k-points give the states these energies in meV per Eu, by the share of Eu–Eu pairs that are opposed: this order (none at 3.77 Å, half at 4.43 Å and half at 5.81 Å), −2.1; parallel, 0; none at 3.77 Å, all at 4.43 Å and all at 5.81 Å, +1.2; all at 3.77 Å, half at 4.43 Å and half at 5.81 Å, +2.2. With each relaxed and with the full k-points, this state lies 2.6 meV per Eu below parallel spins. The list leaves out further states, from +3.3 up.", "Band gap (AM05): none, so it is a metal. The density of states at the Fermi level, averaged over about 0.1 eV, is 0.40 per eV per atom."]}, "run_times": {"this_calculation": ["The learned potential PET-OMat, first guess at the structure, which DFT may not use (6 atoms): 10 s on 4 vCPUs (AMD EPYC).", "VASP, AM05 single point, 12 runs (spin-polarised): from 25 s (6 atoms, 3×3×3 k-mesh, light settings) to 4.5 min (12 atoms, 192 k-points) on 16 vCPUs, summing to 24 min.", "The learned potential PET-OMat, finite-difference Hessian to precondition DFT's relaxation, 2 runs: 7 s (12 atoms) and 12 s (6 atoms) on 4 vCPUs (AMD EPYC).", "VASP, AM05 relaxation, 2 runs (spin-polarised): 6.2 min (6 atoms, 5×5×5 k-mesh, 4 steps) and 10 min (12 atoms, 192 k-points, 3 steps) on 16 vCPUs.", "VASP, AM05 single point with band energies (12 atoms, 192 k-points, bands at 91 k-points, spin-polarised): 11 min on 16 vCPUs (AMD EPYC).", "Together these used 14 vCPU-hours."]}}